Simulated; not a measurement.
{"formula": "BaSe", "space_group": "Fm-3m", "property": "the elastic constants, and the bulk, shear and Young's moduli", "method": {"name": "small strains, starting from the crystal as relaxed in rVV10", "program": "VASP 6.6.1", "run_in": "rVV10", "as_run": ["VASP strained the relaxed crystal, in rVV10."], "in_general": "The cell is strained slightly along each independent direction, its atoms are relaxed, and the elastic constants are read from the stresses, in the ground state's own method and magnetic order. The moduli are Hill's means for a dense polycrystal at 0 K. They say how a perfect crystal gives at first, and nothing of when it yields or breaks. Our DFT code, VASP or ABINIT gives the forces and stresses, and our own scripts fit the constants to them. Outside our DFT code they also relax the atoms, and they correct VASP's stress for its cutoff."}, "notes": ["VASP strained the relaxed crystal, in rVV10."], "structure": {"cell": {"a": 6.659}, "sites": [["Ba", "4a", 0, 0, 0], ["Se", "4b", 0.5, 0.5, 0.5]], "relaxed_in": "rVV10", "starting_structure": "a measured one from the Crystallography Open Database"}, "values": {"bulk_modulus_in_GPa": 39, "shear_modulus_in_GPa": 22, "Young's_modulus_in_GPa": 56}, "notes_on_the_results": {"notes": ["Elastic constants in GPa (atoms relaxed under strains of about 1%): C₁₁ = 90.4, C₁₂ = 13.0, C₄₄ = 15.1.", "A polycrystal, by Hill's mean: bulk modulus 38.8 GPa, shear modulus 22.2 GPa, Young's modulus 56.0 GPa, Poisson's ratio 0.26."]}, "run_times": {"this_calculation": ["The learned potential PET-OMat, finite-difference Hessian to precondition DFT's relaxation, 2 runs (2 atoms): 1 s each on 4 vCPUs (AMD EPYC).", "VASP, rVV10 relaxation in a fixed cell for the elastic constants, 2 runs (2 atoms, 6×6×6 k-mesh, 1 step): 17 to 18 s each on 16 vCPUs (AMD EPYC).", "Together these used 9.5 vCPU-minutes."]}}